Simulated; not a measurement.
{"formula": "Sr3Sc2O5Se", "space_group": "P4/mmm", "property": "effective masses", "method": {"name": "r²SCAN without spin–orbit coupling or phonons, as the bare bands' conductivity masses, averaged over each edge's carriers at 300 K", "program": "The DFT code and BoltzTraP2 26.3.1", "known_error": "In our tests against HSE06 with spin–orbit coupling, r²SCAN's mean masses were 8% off for the electrons of 12 semiconductors and 13% off for the holes of nine, which were mostly too light."}, "notes": ["A carrier's mass is the harmonic mean over directions.", "The distance to the next band is the least at one k-point, among the states within 0.1 eV of the edge.", "Values are capped at 50 mₑ. A heavier mass is only rough, and the interpolation's noise can make it far too light.", "The remaining notes are on the crystal's structure and ground state.", "The gap in r²SCAN is typically 20 to 30% too narrow, by our tests."], "caution": "Some of these results are doubtful; see the notes after them.", "values": {"electron_mass_mₑ": 0.65, "electron_masses_by_direction_mₑ": {"in the ab plane": 0.91, "along c": 0.41}, "electron_density_of_states_mass_mₑ": 0.9, "effective_density_of_conduction_states_at_300_K_per_cm3": 2.2e+19, "conduction_bottom_at": "Γ", "distance_to_the_next_conduction_band_eV": 0.0, "hole_mass_mₑ": 1.1, "hole_masses_by_direction_mₑ": {"in the ab plane": 0.72, "along c": "over 50"}, "hole_density_of_states_mass_mₑ": 9.2, "effective_density_of_valence_states_at_300_K_per_cm3": 7e+20, "valence_top_at": "X", "distance_to_the_next_valence_band_eV": 0.0}, "structure": {"cell": {"a": 4.089, "c": 10.923}, "sites": [["Sr", "1a", 0, 0, 0], ["Sr", "2g", 0, 0, 0.3407], ["Sc", "2h", 0.5, 0.5, 0.1806], ["O", "1c", 0.5, 0.5, 0], ["O", "4i", 0, 0.5, 0.2038], ["Se", "1d", 0.5, 0.5, 0.5]], "relaxed_in": "r²SCAN", "starting_structure": "a calculated one, made by putting other elements into a structure from the Materials Project or the Crystallography Open Database and relaxing it with the learned potential PET-OMat"}, "ground_state": {"method": "r²SCAN", "program": "dft", "energy_above_hull_meV_per_atom": 27, "magnetic_order": "none"}, "notes_on_the_results": {"notes": ["Holes, whose edge lies at X: 0.72 mₑ in the ab plane and 840 along c, with a harmonic mean of 1.07. Their density-of-states mass, with all bands and valleys, is 9.18 mₑ. At the edge's own wavevector, the next band lies 0.88 eV lower. Among the states within 0.1 eV of the edge, that vertical distance falls to zero.", "With spin–orbit coupling the valence top is at Γ, so the holes' masses may differ from these."]}, "run_times": {"this_property": ["r²SCAN single point with band energies (11 atoms, 64 k-points, bands at 40 k-points): 11 s on 4 vCPUs (AMD EPYC).", "r²SCAN single point with band energies, 5 runs (11 atoms, 64 k-points): from 8 s (bands at 246 k-points) to 14 s (bands at 320 k-points) on 16 vCPUs (AMD EPYC), summing to 50 s.", "BoltzTraP2, band interpolation and Boltzmann transport (11 atoms, 8 bands, 676 irreducible k-points): 20 s on 4 vCPUs (Intel Xeon).", "Together these used 15 vCPU-minutes."]}}